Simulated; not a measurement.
{"formula": "Co2FeGe", "space_group": "Fm-3m", "property": "relaxed structure and ground state", "method": {"name": "PBE0", "program": "dft", "in_general": "The crystal is relaxed with density functional theory in a plane-wave PAW code, using PBE0, a hybrid functional with a quarter of exact exchange, with spin. DFT starts from a learned potential's guess (PET-MAD or PET-OMat) where that lies near the starting structure, and from the starting structure too where the guess goes far. A few collinear magnetic orders are tried wherever a moment survives, and the relaxation keeps the starting symmetry unless such an order lowers it. All this is at 0 K, for perfectly ordered crystals, without zero-point energy, spin–orbit coupling, a Hubbard U or long-range dispersion forces. Here r²SCAN relaxes each crystal first and searches its magnetic orders. PBE0 then relaxes it again on a coarser k-mesh, and its energy is corrected to the usual mesh by the change that r²SCAN shows between the two. In HSE06, where we tested it, that leaves an error of about 2 meV per atom in an insulator, and up to 20 in a metal. Where both functionals give a crystal no moments and a gap of over 0.15 eV, and r²SCAN shows that the coarser mesh displaces its structure, that is corrected in the same way.", "caveats": ["In a magnetic alloy or element, PBE0 has several states of the d orbitals, and one of lower symmetry may lie below this one. In our tests in HSE06 one did in four of eight such metals, by 0.04 to 0.21 eV per atom. Opposed spins can themselves lower the symmetry and reach such a state, so the difference between the two orders may be off by as much.", "The hcp Co that was compared keeps the crystal's symmetry. In our tests in HSE06, a state of its d orbitals with lower symmetry lay up to 0.11 eV per atom below that, though still above fcc Co."]}, "notes": ["In a magnetic alloy or element, PBE0 has several states of the d orbitals, and one of lower symmetry may lie below this one. In our tests in HSE06 one did in four of eight such metals, by 0.04 to 0.21 eV per atom. Opposed spins can themselves lower the symmetry and reach such a state, so the difference between the two orders may be off by as much.", "PBE0 began from r²SCAN's result, and ran on a coarser k-mesh. Its energy is corrected to the usual mesh by the change that r²SCAN shows between the two, which in a metal leaves it uncertain by 5 to 20 meV per atom.", "The hcp Co that was compared keeps the crystal's symmetry. In our tests in HSE06, a state of its d orbitals with lower symmetry lay up to 0.11 eV per atom below that, though still above fcc Co."], "structure": {"cell": {"a": 5.715}, "sites": [["Co", "8c", 0.25, 0.25, 0.25], ["Fe", "4a", 0, 0, 0], ["Ge", "4b", 0.5, 0.5, 0.5]], "relaxed_in": "PBE0", "starting_structure": "a calculated one from the Materials Project", "before_relaxation": {"space_group": "Fm-3m", "cell": {"a": 5.703}, "sites": [["Co", "8c", 0.25, 0.25, 0.25], ["Fe", "4a", 0, 0, 0], ["Ge", "4b", 0.5, 0.5, 0.5]]}}, "values": {"volume_Å3_per_atom": 11.66, "density_g_per_cm3": 8.77, "formation_energy_eV_per_atom": -0.31, "band_gap_eV": 0.0, "magnetic_order": "ferromagnetic", "net_spin_moment_μB_per_formula_unit": 6.0, "largest_atomic_spin_moment_μB": 3.31}, "notes_on_the_results": {"notes": ["Relaxed Co₂FeGe: space group Fm-3m, 4 atoms in the primitive cell, 11.66 Å³ per atom, 8.77 g/cm³", "Neighbours: Co has 4 Ge at 2.47 Å, 4 Fe at 2.47 Å and 6 Co at 2.86 Å. Fe has 8 Co at 2.47 Å and 6 Ge at 2.86 Å. Ge has 8 Co at 2.47 Å and 6 Fe at 2.86 Å.", "Formation energy: −0.310 eV per atom, from ferromagnetic fcc Co (space group Fm-3m; PBE0 puts this form 130 meV per atom lower than hcp Co), ferromagnetic bcc Fe (space group Im-3m) and Ge (space group Fd-3m).", "Magnetism: ferromagnetic, with a net moment of 6.00 μB per formula unit (μ₀M = 1.499 T). The moments within atomic spheres, whose radii are about 0.4 of each atom's shortest bond and so grow with it, are Co 1.59, Fe 3.31, Ge −0.05 μB. r²SCAN searched the magnetic orders from nine collinear starts, and its best with opposed spins was then relaxed in PBE0 too. In PBE0 that lies 193 meV per Co or Fe atom above parallel spins, give or take 27 on these k-meshes. In r²SCAN itself, the best order with opposed spins lies 178 meV per Co or Fe atom above parallel spins.", "r²SCAN had relaxed the crystal to 11.59 Å³ per atom.", "Band gap (PBE0): none, so it is a metal."]}, "run_times": {"this_calculation": ["r²SCAN single point, 13 runs: from 3 s (4 atoms, 9×9×9 k-mesh, light settings) to 60 s (16 atoms, 216 k-points, spin-polarised, light settings) on 4 vCPUs, summing to 2.5 min.", "r²SCAN single point (16 atoms, 490 k-points, spin-polarised): 15 s on 16 vCPUs (AMD EPYC).", "r²SCAN relaxation, 3 runs (spin-polarised): from 9 s (4 atoms, 9×9×9 k-mesh, 4 steps) to 47 s (4 atoms, 17×17×17 k-mesh, 5 steps) on 4 vCPUs (Intel Xeon), summing to 77 s.", "r²SCAN relaxation (8 atoms, 500 k-points, spin-polarised, 6 steps): 7 s on 16 vCPUs (AMD EPYC).", "r²SCAN relaxation (16 atoms, 210 k-points, spin-polarised, 7 steps): 5 s on one H100 GPU.", "r²SCAN single point, 3 runs (spin-polarised, light settings): from 16 s (4 atoms, 9×9×9 k-mesh) to 4.7 min (8 atoms, 432 k-points) on 4 vCPUs, summing to 6.0 min.", "PBE0 single point, 6 runs (spin-polarised): from 43 s (4 atoms, 8×8×8 k-mesh) to 5.2 min (8 atoms, 256 k-points) on 16 vCPUs, summing to 13 min.", "PBE0 relaxation, 2 runs (spin-polarised): 1.8 min (4 atoms, 8×8×8 k-mesh, 4 steps) and 11 min (8 atoms, 256 k-points, 5 steps) on 16 vCPUs (AMD EPYC).", "Together these used 7.8 vCPU-hours and 5 s of an H100."]}}